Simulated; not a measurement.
{"formula": "Cd3Zn2TeSe4", "space_group": "Imm2", "property": "surface energy and band edges", "of": {"face": "(0 1 0)", "termination": "Se, with Zn at 0.12 Å beneath it as cut"}, "method": {"name": "r²SCAN+rVV10 on a slab, with HSE06 for the band edges that are marked so", "program": "dft", "known_error": "In our tests on ten faces, ionisation energies were on average 0.4 eV off in HSE06 and 0.8 in r²SCAN, and up to 1.1 and 1.7 too low (MgO), and seven faces' affinities 0.3 and 0.4 eV off on average, and up to 0.9 and 1.2; the surface energy is untested."}, "notes": ["The cut breaks 8.0 Zn–Se (2.47 Å) bonds per nm², for the two new faces together.", "The slab is bare and stoichiometric. A learned potential (PET-OMat) chose its cut and starting positions, from which r²SCAN+rVV10 relaxed it, with its middle held. A reconstruction may have been missed.", "The values leave out spin–orbit coupling.", "The remaining notes are on the crystal's structure and ground state.", "Without spin–orbit coupling, a narrow gap in r²SCAN+rVV10 of a compound of Sb, Te, Hg or Tl can be too wide as well as too narrow."], "structure": {"cell": {"a": 4.215, "b": 21.477, "c": 5.929}, "sites": [["Cd", "2a", 0, 0, 0], ["Cd", "4d", 0, 0.3863, 0.0332], ["Zn", "4d", 0, 0.2042, 0.0311], ["Te", "2b", 0, 0.5, 0.804], ["Se", "4d", 0, 0.1101, 0.8001], ["Se", "4d", 0, 0.2904, 0.7558]], "relaxed_in": "r²SCAN+rVV10", "starting_structure": "a calculated one, made by putting other elements into a structure from the Materials Project or the Crystallography Open Database and relaxing it with the learned potential PET-OMat", "slab": {"atoms": 20, "thickness_A": 21.5, "surface_cell": {"a": 4.22, "b": 5.93, "gamma": 90.0}}}, "values": {"surface_energy_J_per_m2": 0.51, "ionisation_energy_eV": 5.49, "electron_affinity_eV": 4.67, "ionisation_energy_hse06_eV": 5.71, "electron_affinity_hse06_eV": 4.44, "gap_at_face_eV": 0.82, "tensile_surface_stress_averaged_over_directions_N_per_m": 0.1, "outer_atoms_move_out_from_slab_middle_A": {"Se": 0.1}}, "ground_state": {"method": "r²SCAN+rVV10", "program": "dft", "energy_above_hull_meV_per_atom": 29, "magnetic_order": "none"}, "notes_on_the_results": {"notes": ["Another cut of this face gives 0.44 J/m², as the mean of its two sides."]}, "run_times": {"this_property": ["The learned potential PET-OMat, first guess at the structure, which DFT may not use (10 atoms): 6 s on 4 vCPUs (Intel Xeon).", "The learned potential PET-OMat, screening and relaxations of candidate slabs, 3 runs (at most 128 atoms): from 34 s (1 face) to 4.5 min (14 faces) on 16 vCPUs (AMD EPYC), summing to 6.4 min.", "r²SCAN+rVV10 relaxation in a fixed cell, 5 runs (cell with vacuum): from 11 s (10 atoms, 24 k-points, 4 steps) to 3.2 min (80 atoms, 8 k-points, 5 steps) on 16 vCPUs (AMD EPYC), summing to 6.5 min.", "r²SCAN+rVV10 relaxation in a fixed cell (10 atoms, 24 k-points, cell with vacuum, 6 steps): 43 s on 4 vCPUs (Intel Xeon 6975P-C).", "r²SCAN+rVV10 relaxation in a fixed cell (80 atoms, 6 k-points, cell with vacuum, 4 steps): 7 s on one H100 GPU.", "r²SCAN+rVV10 single point, 7 runs: from 14 s (10 atoms, 35 k-points, cell with vacuum) to 3.9 min (50 atoms, 10 k-points, cell with vacuum) on 4 vCPUs, summing to 9.3 min.", "r²SCAN+rVV10 single point, 4 runs (cell with vacuum): from 17 s (20 atoms, 35 k-points) to 3.4 min (80 atoms, 10 k-points) on 16 vCPUs (AMD EPYC), summing to 9.7 min.", "r²SCAN+rVV10 single point (50 atoms, 9 k-points, cell with vacuum): 5 s on one H100 GPU.", "r²SCAN+rVV10 single point with band energies, 4 runs (cell with vacuum): from 34 s (20 atoms, 35 k-points, bands at 33 k-points) to 4.5 min (80 atoms, 9 k-points, bands at 14 k-points) on 16 vCPUs (AMD EPYC), summing to 9.8 min.", "r²SCAN+rVV10 single point with band energies (10 atoms, 64 k-points, bands at 1 k-point): 14 s on 4 vCPUs (AMD EPYC).", "HSE06 single point (10 atoms, 64 k-points): 28 s on 16 vCPUs (AMD EPYC).", "r²SCAN+rVV10 single point, 3 runs (cell with vacuum): from 20 s (50 atoms, 3 k-points) to 33 s (50 atoms, 4 k-points) on 16 vCPUs (AMD EPYC), summing to 73 s.", "r²SCAN+rVV10 single point, 2 runs (10 atoms, 12 k-points, cell with vacuum): 11 to 12 s each on 4 vCPUs (AMD EPYC).", "HSE06 single point, 4 runs (cell with vacuum): from 19 s (10 atoms, 12 k-points) to 3.8 min (50 atoms, 3 k-points) on 16 vCPUs (AMD EPYC), summing to 8.2 min.", "r²SCAN+rVV10 relaxation in a fixed cell (20 atoms, 24 k-points, cell with vacuum, 5 steps): 31 s on 16 vCPUs (AMD EPYC).", "r²SCAN+rVV10 single point with band energies (10 atoms, 100 k-points, bands at 1 k-point): 19 s on 4 vCPUs (Intel Xeon 6975P-C).", "Together these used 12 vCPU-hours and 12 s of an H100.", "These runs were for 4 cuts of its faces together."]}}